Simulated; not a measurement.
{"step": "SiH4* → SiH3* + H*", "covered_by": "Si*, 12 in the cell, or 10.7 a nm²", "face": "Mo(110)", "about": "Part of a network of reactions for the thermal atomic layer deposition of Mo on itself. The slab was cut from the crystal at rev-vdW-DF2's lattice (a = 3.149 Å), and is 6.7 Å thick, with its lowest 50% of atoms held. In rev-vdW-DF2's tests of this slab with Cl, CO and an adatom, a finer k-mesh than the energies' moved an energy of adsorption by up to 0.03 eV (1.5%), a wider cell (where the site was the same) by 0.02 eV (0.8%), and more held layers by 0.02 eV (0.9%), where the percentages are of those energies' mean size. ", "method": "Plane-wave PAW DFT in our DFT code. rev-vdW-DF2 made the structures and vibrations, from starts that learned potentials proposed, and r²SCAN+rVV10, optB88-vdW and RPBE are single points on those structures. optB88-vdW is close kin to rev-vdW-DF2, so their agreement shows little. RPBE has no dispersion, so it binds large fragments too weakly, to the slab and to each other. A star marks what is adsorbed. Energies are electronic, with no zero-point energy unless they say so. PET-MAD ran with D3 dispersion. The slab is Mo64, with its lowest 32 atoms held, in a cell of 1.12 nm² by 27.5 Å, with a dipole correction. Its k-mesh is 2×2 shifted for structures and 3×3 for energies, which are extrapolated from a Gaussian smearing of 0.2 eV. Each energy had a search for lower electronic states. rev-vdW-DF2's also tested for a magnet, and the other methods have spin only where it found one. In a bond or a structure the slab's atoms are marked (s) and the layer's (l), and z is from the slab's highest atom under the layer alone. Atoms count as bonded within 1.22 times the sum of their covalent radii plus 0.1 Å, and hollows of different stacking aren't told apart. Wavenumbers are with the slab held still, so by the reduced mass the stretch of a bond to one of its atoms is too low, by up to about half where that atom is much the lighter. The layer is held still too, so the stretch of a heavy atom's bond to one of its light atoms can be several times too low. The layer serves as the surface. Its atoms stay near their places in the lowest arrangement found in which all touch the slab, and none of the slab's moves by over about 1.8 Å. Each energy is taken against that layer alone. Whatever the equation names is added to the whole layer. Whether such a layer would form, or last at a process's temperature, isn't tested here. Each reactant and product is at its lowest found, in a cell of its own with the whole layer. But SiH4* was sought by landing the free molecule, so a lower form may lie behind a barrier. A path may pass through such a form, and the values still count from the given one.", "the_layer_alone_in_rev-vdW-DF2": {"copies_by_their_bonds": {"Si to 4 Mo": 8, "Si to 3 Mo": 4}, "contacts_of_bonding_length_between_copies": {"Si–Si": 12}}, "search": "The learned potential PET-MAD began 18 scans and 40 guesses with the bonds half made, and refined the lowest. DFT tried 3 of its lowest paths, and a lower one may exist. Moves between sites are taken to be faster than the step.", "known_errors": ["Against 15 barriers of small molecules on Ru, Rh, Ir and NiAl, derived from measurements (three are those of functionals that match molecular beams, one of them RPBE), the mean absolute error was 0.41 eV (46% of the mean size) in rev-vdW-DF2, 0.50 (55%) in r²SCAN+rVV10, 0.35 (39%) in optB88-vdW and 0.16 (18%) in RPBE. On average rev-vdW-DF2 put the 7 from the gas 0.56 eV (77%) too low, the 5 splittings on the surface 0.29 eV (31%) too low and the 3 recombinations 0.28 eV (22%) too high. In rev-vdW-DF2, 29 differences between them of over 0.2 eV (0.87 on average) were 58% off, and 86% had the right sign. So rev-vdW-DF2 missed our pass mark (0.2 eV and 25%, with differences under 50% off and 85% right in sign). RPBE met it. Trends between faces are barely tested. No measured case had a halogen, a precursor or a large ligand, or was on Mo or a silicide.", "That check is of clean faces. Among spectators only two values were checked, water's binding among O on Ru and CO's barrier to burning among O on Rh (with 0.44 of a layer, against the measured 0.5), and the mean absolute error was 0.18 eV (20% of the mean size) in rev-vdW-DF2, 0.33 (37%) in r²SCAN+rVV10, 0.18 (21%) in optB88-vdW and 0.27 (30%) in RPBE. These are too few for a pass.", "A lower arrangement may exist. A fragment that is no step's reactant has seldom had such a start.", "Of 161 random states and tops on covered faces, a search twice as long from another seed found one lower by over 0.1 eV for 29 (18%), by 1.12 eV at most, and only a higher one for 25. It found one for 1 of the 2 that had none.", "In 14 random cases with no spin in the narrower cells, VASP's r²SCAN+rVV10 gave the saddles' heights over their two ends within 0.008 eV of this program's on average (1.0% of their mean size), and 0.04 eV at worst."], "outcome": "The top is a saddle that was converged on DFT's forces, with a negative curvature along its mode. DFT relaxations from its two sides gave the structures before and after it. Those could stop at 0.05 eV/Å, so either may be a shelf and no true minimum.", "top_above_the_reactants_eV": {"covered": {"rev-vdW-DF2": 0.29, "r²SCAN+rVV10": 0.22, "optB88-vdW": 0.36, "RPBE": 0.29, "range": "0.14 eV, 48% of their mean size (0.14 eV without RPBE)"}, "clean": {"rev-vdW-DF2": 0.0, "r²SCAN+rVV10": 0.0, "optB88-vdW": 0.0, "RPBE": 0.0}}, "top_above_the_free_molecule_eV": {"covered": {"rev-vdW-DF2": 0.04, "r²SCAN+rVV10": -0.04, "optB88-vdW": 0.06, "RPBE": 0.44, "range": "0.48 eV, 331% of their mean size (0.10 eV without RPBE)", "signs": "differ"}, "clean": {"rev-vdW-DF2": -2.45, "r²SCAN+rVV10": -2.78, "optB88-vdW": -2.26, "RPBE": -1.83}}, "top_above_the_products_eV": {"covered": {"rev-vdW-DF2": 1.3, "r²SCAN+rVV10": 1.47, "optB88-vdW": 1.29, "RPBE": 1.28, "range": "0.19 eV, 14% of their mean size (0.18 eV without RPBE)"}, "clean": {"rev-vdW-DF2": 0.37, "r²SCAN+rVV10": 0.4, "optB88-vdW": 0.36, "RPBE": 0.36}}, "reaction_energy_eV": {"covered": {"rev-vdW-DF2": -1.01, "r²SCAN+rVV10": -1.26, "optB88-vdW": -0.93, "RPBE": -0.99, "range": "0.33 eV, 32% of their mean size (0.33 eV without RPBE)", "signs": "agree"}, "clean": {"rev-vdW-DF2": -0.37, "r²SCAN+rVV10": -0.39, "optB88-vdW": -0.36, "RPBE": -0.36}}, "rise_of_the_top_from_the_clean_face_eV": {"rev-vdW-DF2": 2.48, "r²SCAN+rVV10": 2.74, "optB88-vdW": 2.32, "RPBE": 2.27, "range": "0.47 eV, 19% of their mean size (0.42 eV without RPBE)", "signs": "agree"}, "rates": {"about": "By transition-state theory, at kT/h over the highest in free energy of the top and the two sides, with no tunnelling, diffusion or count of equivalent paths. Where two fragments meet, a constant is per site, and is to be multiplied by both coverages. The adsorbate's atoms vibrate harmonically on a rigid slab, with imaginary modes and those under 50 cm⁻¹ raised to that, which understates the entropy of what is loosely bound. They leave out the layer's own vibrations and the entropy of its arrangements.", "°C": [200, 300, 400], "forward": {"rev-vdW-DF2_zero_point_change_to_the_top_eV": -0.06, "rev-vdW-DF2_prefactor_over_the_top_at_300_°C_per_s": "1.8e+11", "log10_rate_constant_per_s": {"rev-vdW-DF2": [8.8, 9.2, 9.5], "r²SCAN+rVV10": [9.6, 9.9, 10.1], "optB88-vdW": [8.1, 8.6, 9.0], "RPBE": [8.9, 9.3, 9.6], "range": [1.5, 1.3, 1.1], "range_without_RPBE": [1.5, 1.3, 1.1]}}, "backward": {"rev-vdW-DF2_zero_point_change_to_the_top_eV": -0.06, "rev-vdW-DF2_prefactor_over_the_top_at_300_°C_per_s": "5.6e+12", "log10_rate_constant_per_s": {"rev-vdW-DF2": [-0.5, 1.9, 3.5], "r²SCAN+rVV10": [-2.3, 0.3, 2.2], "optB88-vdW": [-0.4, 1.9, 3.6], "RPBE": [-0.3, 2.0, 3.7], "range": [2.0, 1.7, 1.5], "range_without_RPBE": [1.9, 1.6, 1.4]}}, "from_the_gas": {"about": "Of an ideal gas that is trapped at every collision, and then either leaves or takes this step, on 15 sites a nm².", "collisions_per_site_and_s_at_10_Pa": [14000.0, 13000.0, 12000.0], "log10_chance_per_collision": {"rev-vdW-DF2": [-2.5, -2.4, -2.2], "r²SCAN+rVV10": [-1.7, -1.7, -1.7], "optB88-vdW": [-2.8, -2.6, -2.4], "RPBE": [-6.8, -5.9, -5.2], "range": [5.1, 4.2, 3.5], "range_without_RPBE": [1.1, 0.9, 0.7]}}}, "in_rev-vdW-DF2": {"apart": {"SiH4*": "no bond to the slab", "H*": "H to 1 Si", "SiH3*": "Si to 1 Si"}, "along_the_path": {"before": {"eV_against_the_top_on_the_structures_mesh": -0.27, "parting_Si1–H5_Å": 1.49, "bonded": "no bond to the slab"}, "top": {"eV_against_the_top_on_the_structures_mesh": 0.0, "parting_Si1–H5_Å": 1.63, "bonded": "Si to 1 Si; H to 1 Si"}, "after": {"eV_against_the_top_on_the_structures_mesh": -1.26, "parting_Si1–H5_Å": 3.15, "bonded": "Si to 1 Si; H to 1 Si"}}, "at_the_top": {"bonds_to_the_slab_Å": {"Si1–Si(l)": [2.92], "H5–Si(l)": [1.83]}, "own_bonds_Å": {"Si1–H2": 1.49, "Si1–H3": 1.5, "Si1–H4": 1.49, "Si1–H5": 1.63}, "bader_charge_e": -0.1, "bader_charges_e": {"Si1": 2.4, "H2": -0.64, "H3": -0.63, "H4": -0.64, "H5": -0.58}, "work_function_eV": {"the_layer_alone": 5.19, "with_it": 5.02}, "wavenumbers_cm-1": "209i 39 92 196 284 398 567 748 833 891 939 1296 2109 2143 2170", "structure_Å": "Si1 0.00 0.00 4.55; H2 -0.04 1.48 4.73; H3 -0.92 -0.58 5.58; H4 1.36 -0.57 4.75; H5 -0.68 -0.82 3.32; Si(l) 0.78 0.74 1.83; Si(l) -1.00 -1.79 1.80"}}, "notes": ["SiH4* is bound differently on the clean face (Si to 3 Mo; H to 1 Mo (×3)), so the two faces' values are of unlike states.", "SiH4* is taken as it lands from the gas, with no full bond from its Si to the slab. A form with one may be much lower, and may be the one in which it lands on another face.", "The clean face's top is no saddle.", "The two faces' tops are bound in unlike ways, so their difference includes a change of path.", "In RPBE the reactant lies above the free molecule at this structure, so barriers and rates from that state mean little there."], "doubts": ["Some of these results are doubtful; see the notes after them."], "notes_on_the_results": {"doubts": ["In rev-vdW-DF2 1 of 2 starts of SiH4* on the clean face didn't stay as they were. The lowest of those became SiH3* + H*, 0.32 eV below the given state, which may be short-lived.", "On PET-MAD 29 of 32 starts of SiH4* on the clean face broke up, so it may split as it lands. Its state is only the lowest that stayed whole."]}, "run_times": ["a search for a fragment's layers with the learned potential PET-MAD (89 atoms): 1,412 s on 16 vCPUs (AMD EPYC).", "anneals by molecular dynamics, and relaxations with a learned potential, and not DFT (76 atoms): 113 s on one shared H100.", "relaxations with a learned potential, and not DFT (76 atoms): 1 s on one shared H100.", "rev-vdW-DF2 relaxation of a slab in our DFT code, 4 runs (76 atoms): 47 to 66 s each on 16 vCPUs (AMD EPYC).", "rev-vdW-DF2 single point on a slab in our DFT code, with a search for lower electronic states, 4 runs (76 to 81 atoms): 39 to 297 s each on 16 vCPUs (AMD EPYC).", "a search for a fragment's poses with the learned potential PET-MAD (81 atoms): 135 s on 16 vCPUs (AMD EPYC).", "a search for a step's saddles with the learned potential PET-MAD (81 atoms): 823 s on 16 vCPUs (AMD EPYC).", "rev-vdW-DF2 search for a saddle and its ends in our DFT code, with the learned potential PET-MAD choosing the steps (81 atoms): 1,282 s on 16 vCPUs (AMD EPYC).", "r²SCAN+rVV10 single point on a slab in our DFT code, with a search for lower electronic states, 2 runs (76 to 81 atoms): 149 to 156 s each on 16 vCPUs (AMD EPYC).", "optB88-vdW single point on a slab in our DFT code, with a search for lower electronic states, 2 runs (76 to 81 atoms): 47 to 90 s each on 16 vCPUs (AMD EPYC, Intel Xeon).", "RPBE single point on a slab in our DFT code, with a search for lower electronic states, 2 runs (76 to 81 atoms): 33 to 42 s each on 16 vCPUs (AMD EPYC).", "rev-vdW-DF2 force constants of an adsorbate by finite differences in our DFT code (81 atoms): 414 s on 16 vCPUs (AMD EPYC)."]}